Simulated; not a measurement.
{"formula": "HgSbI", "space_group": "C2/m", "property": "Bader charges", "method": {"name": "r²SCAN+rVV10, with Bader's analysis of the density", "program": "our DFT code", "known_error": "In our tests on over 100 crystals, our DFT code's and VASP's mean charges of an element differed by 0.01 e in the median, and by about 0.3 e at most, in perchlorates, where our DFT code's match a calculation with all the electrons."}, "notes": ["A Bader charge is not an oxidation state: in a salt it's usually smaller, and in an alloy it also counts how the atoms share the space.", "Our own script averages the atoms' charges, and gives any maximum of the density on a bond between two like atoms of a non-metal or metalloid to those atoms.", "The values leave out spin–orbit coupling."], "caution": "The crystal's structure or ground state is in some doubt; see the notes after the results.", "values": {"mean_charges_e": {"Hg": 0.15, "Sb": 0.2, "I": -0.35}, "mean_basin_volumes_Å3": {"Hg": 28.3, "Sb": 35.0, "I": 42.3}}, "structure": {"cell": {"a": 13.755, "b": 4.169, "c": 8.076, "beta": 114.31}, "sites": [["Hg", "4i", 0.1435, 0, 0.111], ["Sb", "4i", 0.1713, 0, 0.4616], ["I", "4i", 0.4027, 0, 0.1689]], "relaxed_in": "r²SCAN+rVV10", "starting_structure": "a calculated one from the Alexandria database"}, "ground_state": {"method": "r²SCAN+rVV10", "program": "our DFT code", "energy_above_hull_meV_per_atom": 29, "magnetic_order": "none"}, "notes_on_the_results": {"notes": ["The remaining notes are on the crystal's structure and ground state.", "At its size, the gap in r²SCAN+rVV10 is typically 20 to 40% too narrow, by our tests, and can be under half the real one."]}, "run_times": {"this_property": ["Our DFT code, r²SCAN+rVV10 single point with Bader charges (6 atoms, 200 k-points): 21 s on 4 vCPUs (Intel Xeon)."]}}